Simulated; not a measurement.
{"formula": "Cu2Zn3Ga", "space_group": "C2/m", "property": "plasma frequency and Fermi velocity", "method": {"name": "r²SCAN", "program": "The DFT code and BoltzTraP2 26.3.1", "known_error": "In our tests on 28 metals, its plasma frequencies missed the measured ones by 13% in the median and were mostly too high, most of all in the magnets Fe and FeSn, at 1.7 and 2.6 times the measured."}, "notes": ["BoltzTraP2 interpolated the bands from 1014 irreducible k-points. The sums over the Fermi surface are at 300 K, without spin–orbit coupling. The plasma frequency is Drude's, unscreened. All electrons are taken to have one mean free path λ, which isn't calculated. Correlations that make electrons heavier are left out."], "values": {"plasma_frequency_eV": 7.22, "rms_fermi_velocity_1e5_m_per_s": 11.9, "resistivity_times_mean_free_path_1e-16_ohm_m2": 11.7, "lowest_plasma_frequency_eV": 5.99, "highest_plasma_frequency_eV": 8.41, "resistivity_times_mean_free_path_along_best_axis_1e-16_ohm_m2": 9.06, "resistivity_times_mean_free_path_along_worst_axis_1e-16_ohm_m2": 16.2}, "structure": {"cell": {"a": 12.241, "b": 4.146, "c": 6.478, "beta": 96.1}, "sites": [["Cu", "4i", 0.045, 0, 0.1836], ["Cu", "4i", 0.2605, 0, 0.3202], ["Zn", "4i", 0.1045, 0, 0.5668], ["Zn", "4i", 0.1929, 0, 0.937], ["Zn", "4i", 0.4316, 0, 0.143], ["Ga", "4i", 0.3589, 0, 0.6848]], "relaxed_in": "r²SCAN", "starting_structure": "a calculated one from the Alexandria database"}, "ground_state": {"method": "r²SCAN", "program": "dft", "energy_above_hull_meV_per_atom": 45, "magnetic_order": "none"}, "notes_on_the_results": {"notes": ["The plasma frequency is 8.41 eV along b, 7.06 at 2° from c and 5.99 at 2° from the normal to the bc plane, with a root mean square of 7.22. On their own k-mesh, these sums have 0.19 states per eV and atom at the Fermi level.", "The resistivity times λ is 9.06 × 10⁻¹⁶ Ω m² along b, 12.0 normal to the ab plane and 16.2 along a, with a harmonic mean of 11.7."]}, "run_times": {"this_property": ["r²SCAN single point with band energies, 5 runs (12 atoms, 288 k-points): from 13 s (bands at 137 k-points) to 37 s (bands at 1,014 k-points) on 16 vCPUs (AMD EPYC), summing to 2.0 min.", "BoltzTraP2, band interpolation and Boltzmann transport, 3 runs (12 atoms): from 10 s (5 bands, 137 irreducible k-points) to 16 s (6 bands, 348 irreducible k-points) on 4 vCPUs (AMD EPYC), summing to 39 s.", "Together these used 34 vCPU-minutes."]}}